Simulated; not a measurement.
{"formula": "Ta3CrGa2C2", "space_group": "P3m1", "property": "relaxed structure and formation energy", "method": {"name": "r²SCAN", "program": "dft", "known_error": "On magnetic metals in our tests, it missed measured formation enthalpies by 0.08 eV per atom and volumes by 2% on average. Its competing phases and elements may have used any of our builds. Put on one zero, their energies agreed within 0.13 meV per atom in nine of ten, but about one magnetic run in fifty ended in another state."}, "notes": ["A learned potential took the relaxation's first steps, and DFT finished it. No distortion of lower symmetry was looked for, except any that an order of spins or orbitals brings, so the crystal may be unstable against one.", "The values with spin–orbit coupling rest on a further run, with no atom moved and the spins started along c. All the others leave it out.", "The hull is built from a list of measured and predicted phases of these elements, in the same method. Most of those were relaxed by a learned potential and then loosely by DFT, which in a few left the potential's cell as it was.", "In our tests the cohesive energies of 22 transition metals missed by 0.4 eV per atom on average, and a compound carries its elements' errors in proportion.", "The states at the Fermi level are averaged over about 0.1 eV.", "A label such as Ta1 counts that element's sites, in the structure's order.", "The formation energy is relative to bcc Ta, antiferromagnetic bcc Cr, α-Ga and graphite.", "Our list of phases has no other structure of this formula, so none was compared.", "r²SCAN puts the magnetic metals Cr, Fe and Co too low in energy beside many of their compounds, so one that has been made can seem unstable, most of all where that element is among its competing phases. In our tests, the formation energies of CoSb, Co₂P, Zr₂Co, HfCo₂, FeGe, FeSi and Cr₃Si lay about 0.1 to 0.2 eV per atom above measured ones, but those of Pt's alloys with Cr or Fe (CrPt₃, FePt, FePt₃ and Fe₃Pt) lay about as far below.", "r²SCAN can give a metal moments that are too large, or that the real one lacks, and can choose the wrong order."], "caution": "Some of these results are doubtful; see the notes after them.", "values": {"formation_energy_eV_per_atom": -0.446, "energy_above_hull_meV_per_atom": 65, "cohesive_energy_eV_per_atom": 6.48, "band_gap_eV": 0.0, "states_at_fermi_level_per_eV_per_atom": 0.36, "unenhanced_sommerfeld_coefficient_mJ_per_K2_per_mol_of_atoms": 0.84, "density_g_per_cm3": 11.49, "volume_Å3_per_atom": 13.7, "magnetic_order": "antiferromagnetic", "kind_of_order_is_decided_in_this_method": false, "net_moment_μB_per_formula_unit": 0.0, "formation_energy_with_spin_orbit_eV_per_atom": -0.449, "band_gap_with_spin_orbit_eV": 0.0, "states_at_fermi_level_with_spin_orbit_per_eV_per_atom": 0.36, "dimensions_of_bonding": 3, "is_polar": true, "nearest_neighbours_Å": {"Cr–C": 2.02, "Ta–C": 2.16, "Cr–Ga": 2.73, "Ta–Ga": 2.8}, "neighbours": {"Ta1": "3 C at 2.20 Å, 3 Ga at 2.80 Å, 3 Cr at 2.87 Å and 6 Ta at 3.08 Å", "Ta2 and Ta3": "3 C at 2.16 to 2.17 Å, 3 Ga at 2.81 to 2.83 Å and 9 Ta at 3.06 to 3.08 Å", "Cr": "3 C at 2.02 Å, 3 Ga at 2.73 Å, 3 Ta at 2.87 Å and 6 Cr at 3.08 Å", "Ga1": "3 Cr at 2.73 Å, 3 Ta at 2.83 Å and 6 Ga at 3.08 Å", "Ga2": "6 Ta (3 at 2.80 and 3 at 2.81 Å) and 6 Ga at 3.08 Å [anticuboctahedron]", "C1": "6 Ta (3 at 2.16 and 3 at 2.17 Å) [CTa₆ octahedron]", "C2": "3 Cr at 2.02 Å and 3 Ta at 2.20 Å [CCr₃Ta₃ octahedron, angles 86 to 99°]"}, "lowest_mixture_of_other_formulas": [{"formula": "Ta3GaC2", "space_group": "P6_3/mmc", "share_of_atoms": 0.75, "formation_energy_eV_per_atom": -0.64, "structure_is_by_analogy": true}, {"formula": "CrGa", "space_group": "P4/mmm", "share_of_atoms": 0.25, "formation_energy_eV_per_atom": -0.126, "structure_is_by_analogy": true}], "energy_above_that_mixture_meV_per_atom": 65}, "structure": {"cell": {"a": 3.077, "c": 13.363}, "sites": [["Ta", "1a", 0, 0, 0], ["Ta", "1a", 0, 0, 0.3252], ["Ta", "1b", "1/3", "2/3", 0.5112], ["Cr", "1b", "1/3", "2/3", 0.8312], ["Ga", "1a", 0, 0, 0.6758], ["Ga", "1b", "1/3", "2/3", 0.1622], ["C", "1c", "2/3", "1/3", 0.4188], ["C", "1c", "2/3", "1/3", 0.9026]], "relaxed_in": "r²SCAN", "before_relaxation": {"source": "a calculated one from the Open Quantum Materials Database", "space_group": "P3m1", "cell": {"a": 3.091, "c": 13.206}, "sites": [["Ta", "1a", 0, 0, 0], ["Ta", "1a", 0, 0, 0.3301], ["Ta", "1b", "1/3", "2/3", 0.5186], ["Cr", "1b", "1/3", "2/3", 0.8359], ["Ga", "1a", 0, 0, 0.6868], ["Ga", "1b", "1/3", "2/3", 0.1654], ["C", "1c", "2/3", "1/3", 0.4243], ["C", "1c", "2/3", "1/3", 0.9046]]}}, "notes_on_the_results": {"notes": ["Through its 3 C, Ta1 shares edges with 3 Cr, and corners with 6 Ta (Ta–C–Ta 89°) and 3 Cr. Through their 3 C, Ta2 and Ta3 each share edges with 3 Ta, and corners with 9 Ta (Ta–C–Ta 90 to 180°). Through its 3 C, Cr shares edges with 3 Ta, and corners with 3 Ta and 6 Cr (Cr–C–Cr 99°). That count leaves out Ga.", "The magnetic order is undecided, since the lowest states are too close to rank with confidence."]}, "run_times": {"relaxation_and_ground_state": ["The learned potential PET-OMat, first guess at the structure, which DFT may not use (8 atoms): 11 s on 4 vCPUs (AMD EPYC).", "r²SCAN single point, 8 runs (8 atoms): from 10 s (441 k-points, light settings) to 29 s (768 k-points, spin-polarised, light settings) on 4 vCPUs (AMD EPYC), summing to 2.3 min.", "r²SCAN single point, 11 runs (spin-polarised): from 12 s (16 atoms, 225 k-points, light settings) to 67 s (32 atoms, 192 k-points) on 16 vCPUs (AMD EPYC), summing to 5.4 min.", "r²SCAN relaxation, 4 runs (spin-polarised): from 13 s (8 atoms, 432 k-points, 6 steps) to 70 s (32 atoms, 96 k-points, 5 steps) on 16 vCPUs (AMD EPYC), summing to 2.1 min.", "r²SCAN single point with band energies (16 atoms, 512 k-points, bands at 102 k-points, spin-polarised): 37 s on 16 vCPUs (AMD EPYC).", "r²SCAN single point with density of states (16 atoms, 144 k-points, 1,152-point k-mesh for the density of states, spin-polarised): 30 s on 16 vCPUs (AMD EPYC).", "r²SCAN+SOC single point with density of states (16 atoms, 144 k-points, 1,152-point k-mesh for the density of states): 92 s on 16 vCPUs (AMD EPYC).", "Together these used 2.9 vCPU-hours."]}}